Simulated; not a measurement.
{"formula": "CaMn3V4O12", "space_group": "C2/m", "property": "a calculation that gave no result", "of": {"calculation": "a core-hole calculation", "settings": {"element": "Mn", "functional": "r2scan+u"}}, "method": {"name": "a core-hole calculation in r²SCAN+U, for the crystal as relaxed in r²SCAN+U (U = 1.7 eV on Mn and 1 eV on V)", "program": "dft"}, "notes": ["The remaining notes are on the crystal's structure and ground state.", "r²SCAN+U can choose the wrong magnetic order, or give one to a crystal that really has none.", "With a U, an order of the d orbitals can distort a crystal far more than it really does."], "caution": "The crystal's structure or ground state is in some doubt; see the notes after the results.", "structure": {"cell": {"a": 10.417, "b": 7.455, "c": 7.36, "beta": 134.71}, "sites": [["Ca", "2a", 0, 0, 0], ["Mn", "2b", 0, 0.5, 0], ["Mn", "2c", 0, 0, 0.5], ["Mn", "2d", 0, 0.5, 0.5], ["V", "4e", 0.25, 0.25, 0], ["V", "4f", 0.25, 0.25, 0.5], ["O", "4i", 0.3083, 0, 0.129], ["O", "4i", 0.3106, 0, 0.4937], ["O", "8j", 0.0026, 0.1786, 0.3067], ["O", "8j", 0.1824, 0.3032, 0.1745]], "relaxed_in": "r²SCAN+U (U = 1.7 eV on Mn and 1 eV on V)", "starting_structure": "a calculated one from the Materials Project"}, "ground_state": {"method": "r²SCAN+U", "program": "dft", "energy_above_hull_meV_per_atom": 25, "magnetic_order": "ferromagnetic", "kind_of_order_is_decided_in_this_method": false}, "notes_on_the_results": {"notes": ["The electrons did not reach self-consistency.", "The remaining notes are on the crystal's structure and ground state.", "The crystal's relaxation began in space group Im-3 with 20 atoms in the primitive cell, and didn't keep that symmetry.", "The crystal comes out as a metal with its U, which suits insulators: a U favours moments, and an order of charges or orbitals that would open a gap can be missed."]}, "run_times": {"this_calculation": ["r²SCAN+U single point (20 atoms, 108 k-points, spin-polarised): 33 s on 16 vCPUs (Intel Xeon).", "r²SCAN+U ΔSCF core-level binding energy from a ground state and a core-hole run, with its SCF unconverged (80 atoms, 3×3×3 k-mesh, spin-polarised): 10 min on 16 vCPUs (AMD EPYC).", "Together these used 2.8 vCPU-hours."]}}